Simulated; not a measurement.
{"formula": "CaP4", "space_group": "P2_1/c", "property": "elastic stiffness", "method": {"name": "r²SCAN, from the stresses under strains of about 1% with the atoms relaxed, at 0 K", "program": "dft", "known_error": "In our tests of r²SCAN on semiconductors and insulators without moments, the bulk modulus was typically 6% from the measured one (167 crystals), and the shear modulus 4%, mostly too high (57)."}, "notes": ["The constants are the independent ones, in Voigt's notation, with x along a and y in the plane of a and b.", "The first three moduli are a polycrystal's, as Hill's means of Reuss's and Voigt's bounds, and they give the sound speeds and the Debye temperature. The hydrostatic bulk modulus is a single crystal's, in the limit of zero pressure. The minimum conductivity is Cahill's estimate of what vibrations alone would carry in the same solid fully disordered, at high temperature, and isn't the crystal's.", "An elastically stable crystal can still have unstable vibrations."], "structure": {"cell": {"a": 5.722, "b": 5.239, "c": 7.814, "beta": 98.23}, "sites": [["Ca", "2a", 0, 0, 0], ["P", "4e", 0.2876, 0.2052, 0.7595], ["P", "4e", 0.4043, 0.5961, 0.1016]], "relaxed_in": "r²SCAN", "starting_structure": "a calculated one from the Alexandria database"}, "values": {"bulk_modulus_GPa": 52.9, "shear_modulus_GPa": 25.8, "young_modulus_GPa": 66.6, "poisson_ratio": 0.29, "elastically_stable": true, "elastic_constants_GPa": {"C11": 81.7, "C12": 38.4, "C13": 40.4, "C22": 70.7, "C23": 39.3, "C33": 97.2, "C44": 36.9, "C55": 24.4, "C66": 30.4, "C15": -4.6, "C25": -0.6, "C35": -14.4, "C46": 1.1}, "density_g_per_cm3": 2.35, "hydrostatic_bulk_modulus_GPa": 51.8, "bulk_modulus_bounds_GPa": [51.8, 54.0], "shear_modulus_bounds_GPa": [24.5, 27.1], "universal_anisotropy_index": 0.58, "bulk_over_shear_modulus": 2.05, "young_moduli_along_x_y_z_GPa": [56.0, 46.3, 62.7], "linear_compressibilities_along_x_y_z_per_TPa": [6.21, 7.95, 5.15], "longitudinal_sound_speed_km_per_s": 6.1, "transverse_sound_speed_km_per_s": 3.31, "mean_sound_speed_km_per_s": 3.7, "debye_temperature_K": 386, "minimum_lattice_thermal_conductivity_W_per_m_K": 0.87}, "ground_state": {"method": "r²SCAN", "program": "dft", "energy_above_hull_meV_per_atom": 12, "magnetic_order": "none"}, "notes_on_the_results": {"notes": ["The remaining notes are on the crystal's structure and ground state.", "At its size, the gap in r²SCAN is typically 20 to 40% too narrow, by our tests, and can be under half the real one."]}, "run_times": {"this_property": ["r²SCAN relaxation in a fixed cell for the elastic constants, 9 runs (10 atoms, 210 k-points): from 9 s (3 steps) to 25 s (5 steps) on 16 vCPUs (AMD EPYC), summing to 2.5 min.", "r²SCAN single point for the elastic constants (10 atoms, 210 k-points): 12 s on 4 vCPUs (AMD EPYC).", "Together these used 40 vCPU-minutes."]}}